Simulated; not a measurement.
{"formula": "Bi2ScO4Cl", "space_group": "P4/mmm", "property": "relaxed structure and formation energy", "method": {"name": "r²SCAN", "program": "dft", "known_error": "On oxides and halides in our tests, it missed measured formation enthalpies by 0.07 eV per atom and volumes by 1% on average. Its competing phases and elements may have used any of our builds. Put on one zero, their energies agreed within 0.13 meV per atom in nine of ten, but about one magnetic run in fifty ended in another state."}, "notes": ["A learned potential took the relaxation's first steps, and DFT finished it. No distortion of lower symmetry was looked for, except any that an order of spins or orbitals brings, so the crystal may be unstable against one.", "The values with spin–orbit coupling rest on a further run, with no atom moved. All the others leave it out. In our tests on four compounds of Pb, formation energies lay 0.12 eV per atom below measured enthalpies on average without the coupling, and 0.03 below with it.", "The hull is built from a list of measured and predicted phases of these elements, in the same method. Most of those were relaxed by a learned potential and then loosely by DFT, which in a few left the potential's cell as it was.", "In our tests the cohesive energies of 22 transition metals missed by 0.4 eV per atom on average, and a compound carries its elements' errors in proportion.", "Without spin–orbit coupling, which lowers free atoms of Tl, Pb, Bi and Po, the cohesive energy is too high.", "Our list of phases has no other structure of this formula, so none was compared.", "With spin–orbit coupling a gap in r²SCAN is usually too narrow, so it needn't be nearer the real one than the gap without."], "values": {"formation_energy_eV_per_atom": -2.134, "energy_above_hull_meV_per_atom": 19, "cohesive_energy_eV_per_atom": 4.79, "band_gap_eV": 2.12, "gap_is_direct": false, "least_direct_gap_eV": 2.29, "density_g_per_cm3": 7.4, "volume_Å3_per_atom": 15.77, "magnetic_order": "none", "formation_energy_with_spin_orbit_eV_per_atom": -2.026, "band_gap_with_spin_orbit_eV": 1.9, "least_direct_gap_with_spin_orbit_eV": 2.08, "dimensions_of_bonding": 3, "is_polar": false, "nearest_neighbours_Å": {"Bi–O": 2.2, "Sc–O": 2.27, "Bi–Cl": 3.35}, "neighbours": {"Bi": "4 O at 2.20 Å and 4 Cl at 3.35 Å", "Sc": "8 O at 2.27 Å [ScO₈ cube]", "O": "2 Bi at 2.20 Å and 2 Sc at 2.27 Å", "Cl": "8 Bi at 3.35 Å"}, "shortest_distances_of_other_pairs_Å": {"Bi–Sc": 3.6, "Bi–Bi": 3.76, "Sc–Sc": 3.76}, "lowest_mixture_of_other_formulas": [{"formula": "Bi4O5Cl2", "space_group": "P2_1", "share_of_atoms": 0.688, "formation_energy_eV_per_atom": -1.378, "structure_is_by_analogy": true}, {"formula": "Sc2O3", "space_group": "Ia-3", "share_of_atoms": 0.312, "formation_energy_eV_per_atom": -3.857, "structure_is_from": "the Materials Project"}], "energy_above_that_mixture_meV_per_atom": 19}, "structure": {"cell": {"a": 3.765, "c": 8.899}, "sites": [["Bi", "2g", 0, 0, 0.2722], ["Sc", "1c", 0.5, 0.5, 0], ["O", "4i", 0, 0.5, 0.1434], ["Cl", "1d", 0.5, 0.5, 0.5]], "relaxed_in": "r²SCAN", "before_relaxation": {"source": "a calculated one, made by putting other elements into a structure from the Materials Project or the Crystallography Open Database and relaxing it with the learned potential PET-OMat", "space_group": "P4/mmm", "cell": {"a": 3.805, "c": 9.011}, "sites": [["Bi", "2g", 0, 0, 0.2722], ["Sc", "1c", 0.5, 0.5, 0], ["O", "4i", 0, 0.5, 0.1425], ["Cl", "1d", 0.5, 0.5, 0.5]]}}, "notes_on_the_results": {"notes": ["Through its 4 O and 4 Cl, Bi shares faces with 5 Bi, edges with 4 Bi and 4 Sc, and corners with 8 Bi. Through its 8 O, Sc shares edges with 8 Bi and 4 Sc.", "The formation energy is relative to rhombohedral Bi, hcp Sc (ferromagnetic in r²SCAN, unlike the real metal; the moments lower that metal by about 40 meV per Sc atom), O₂ molecules and Cl₂ molecules.", "No moments survive from a start with parallel spins.", "The band gap is indirect, from R to Γ. The least direct gap lies at Γ.", "Without spin–orbit coupling, a wide gap in r²SCAN of an oxide of Bi is typically within about 10% of the measured edge of absorption."]}, "run_times": {"relaxation_and_ground_state": ["r²SCAN single point, 2 runs (8 atoms): 4 s (64 k-points) and 13 s (72 k-points, spin-polarised) on 4 vCPUs (Intel Xeon).", "r²SCAN relaxation, 2 runs (8 atoms): 11 s (294 k-points, 2 steps) and 12 s (72 k-points, 6 steps) on 4 vCPUs (Intel Xeon).", "r²SCAN single point with band energies, 3 runs (8 atoms, 72 k-points): from 6 s (bands at 7 k-points) to 11 s (bands at 64 k-points) on 4 vCPUs (Intel Xeon), summing to 24 s.", "r²SCAN+SOC single point with band energies (8 atoms, 64 k-points, bands at 10 k-points): 8 s on 4 vCPUs (Intel Xeon).", "r²SCAN+SOC single point with band energies (8 atoms, 64 k-points, with a search for the band edges over many further k-points): 8 s on 16 vCPUs (Intel Xeon).", "Together these used 6.9 vCPU-minutes."]}}